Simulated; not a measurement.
{"material": "In₀.₉₃₇₅Ga₀.₀₆₂₅Sb/Cd₀.₇₅Mg₀.₂₅Te on InSb(110)", "family": "junctions between semiconductors of different families", "design": {"substrate": "InSb", "face": "110", "first": "In0.9375Ga0.0625Sb", "second": "Cd0.75Mg0.25Te"}, "junction": "In₀.₉₃₇₅Ga₀.₀₆₂₅Sb/Cd₀.₇₅Mg₀.₂₅Te on InSb(110)", "substrate": "InSb", "face": "110", "method": "VASP. Each layer is strained to the substrate's lattice and relaxed in r²SCAN+rVV10. Its band edges are HSE06's, plus the shift that spin–orbit coupling gives the valence edge in r²SCAN. A superlattice of the two, relaxed in r²SCAN, lines them up. An alloy's conduction edge is the centre of its lowest unfolded valley. Its valence edge comes from the centre of its cell's three top levels, split again by the standard three-band formula, with its parents' calculated splitting under this strain and the cell's own strength of spin–orbit coupling.", "check_against_measurements": {"summary": "Against 14 measured junctions between families, the barrier for holes missed by 0.38 eV on average and by up to 0.75. Ten have germanium or its tin alloy as one side, six of them from one laboratory, and all ten steps came out too large in size. Only two join a III–V to a II–VI, and both came out about 0.2 eV too small. The other two, with silicon and copper chloride, came out 0.6 eV too small, and silicon-rich layers were left out of these rules after that was seen. Ten were measured on (001), where the offset depends on the interface's make-up, and all were calculated on (110). Barriers for electrons missed by 0.34 on average, their changes were no better than predicting none, and the gaps weren't scored.", "properties": {"barrier for holes": {"bar": "missed, with values 0.38 eV off on average against a bar of 0.34, though its error in a change is 0.17 where predicting no change has 0.49", "least_change_taken_as_resolved": "0.65 eV"}}, "failed": {"barrier for electrons": "an error in a change of 0.34 eV, against a bar of 0.17 and 0.33 for predicting no change"}}, "limits": "The atoms are at rest and the interfaces abrupt. Each layer is taken as coherent and uniform, whether or not it could be grown so. This method's gaps are mostly too small, by up to about 0.3 eV in cubic III–V compounds, 0.5 in cubic II–VI ones and 0.9 in ZnO, so it can close a narrow gap that is really open. Real interfaces between families mix and dope each other, which is left out. Against the centre of the top levels in cells of 256 atoms, in r²SCAN without spin–orbit coupling, an alloy's valence edge was mostly within 0.04 eV, but up to 0.12 too low in alloys of very unlike anions, whose highest, partly localised level lay up to 0.18 above it. The small cell also mixes the valleys, so the conduction edge can lie 0.3 eV above the cell's lowest level, and is then uncertain by about 0.1. A layer has next to no gap, so its conduction edge is in doubt.", "definition": "A barrier is the step in energy that a carrier meets in passing from the first layer into the second, as the mean of the superlattice's two interfaces. For electrons it is the second layer's conduction edge less the first's, and for holes the first layer's valence edge less the second's.", "barriers_eV": {"HSE06": {"electrons": 0.737, "holes": 0.924}, "HSE06 with spin–orbit coupling": {"electrons": 0.737, "holes": 0.888}}, "alignment_as_calculated": "of no ordinary type, since a layer has next to no gap", "first_layer": {"material": "In0.9375Ga0.0625Sb", "cell": "one special quasirandom structure of 32 atoms", "unstrained_a_by_Vegards_law_A": 6.501, "mean_strain_in_plane_percent": 0.4, "strain_along_growth_axis_percent": -0.29, "mean_tensile_stress_in_plane_GPa": 0.4, "mean_bond_lengths_A": {"Ga–Sb": 2.695, "In–Sb": 2.829}, "band_gap_eV": {"HSE06": 0.228, "HSE06 with spin–orbit coupling": 0.013}, "HSE06_valleys_above_conduction_edge_eV": {"Γ": [0.0], "L": [0.73, 0.73, 0.79, 0.79], "Δ": [1.45, 1.45, 1.44], "X": [1.55, 1.55, 1.52]}, "splitting_of_top_two_valence_bands_from_its_parents_under_this_strain_eV": 0.031, "small_cells_own_highest_level_above_the_valence_edge_eV": 0.001, "structure_before_relaxing": {"cell_A": [[9.231, 0.0, 0.0], [0.0, 13.054, 0.0], [0.0, 0.0, 9.172]], "symbols": ["In", "Sb", "In", "Sb", "In", "Sb", "In", "Sb", "In", "Sb", "In", "Sb", "In", "Sb", "In", "Sb", "In", "Sb", "In", "Sb", "In", "Sb", "In", "Sb", "In", "Sb", "In", "Sb", "In", "Sb", "Ga", "Sb"], "positions_A": [[0.0, 0.0, 1.146], [0.0, 1.632, 3.439], [2.308, 3.264, 3.439], [2.308, 4.895, 1.146], [0.0, 0.0, 5.732], [0.0, 1.632, 8.025], [2.308, 3.264, 8.025], [2.308, 4.895, 5.732], [0.0, 6.527, 1.146], [0.0, 8.159, 3.439], [2.308, 9.79, 3.439], [2.308, 11.422, 1.146], [0.0, 6.527, 5.732], [0.0, 8.159, 8.025], [2.308, 9.79, 8.025], [2.308, 11.422, 5.732], [4.615, 0.0, 1.146], [4.615, 1.632, 3.439], [6.923, 3.264, 3.439], [6.923, 4.895, 1.146], [4.615, 0.0, 5.732], [4.615, 1.632, 8.025], [6.923, 3.264, 8.025], [6.923, 4.895, 5.732], [4.615, 6.527, 1.146], [4.615, 8.159, 3.439], [6.923, 9.79, 3.439], [6.923, 11.422, 1.146], [4.615, 6.527, 5.732], [4.615, 8.159, 8.025], [6.923, 9.79, 8.025], [6.923, 11.422, 5.732]]}, "structure_after_relaxing": {"cell_A": [[9.231, 0.0, 0.0], [0.0, 13.054, 0.0], [0.0, 0.0, 9.167]], "symbols": ["In", "Sb", "In", "Sb", "In", "Sb", "In", "Sb", "In", "Sb", "In", "Sb", "In", "Sb", "In", "Sb", "In", "Sb", "In", "Sb", "In", "Sb", "In", "Sb", "In", "Sb", "In", "Sb", "In", "Sb", "Ga", "Sb"], "positions_A": [[-0.02, -0.031, 1.129], [-0.01, 1.608, 3.438], [2.308, 3.261, 3.438], [2.308, 4.927, 1.135], [-0.02, -0.031, 5.747], [0.001, 1.636, 8.021], [2.308, 3.266, 8.021], [2.308, 4.927, 5.74], [-0.017, 6.55, 1.125], [-0.0, 8.162, 3.438], [2.308, 9.787, 3.438], [2.308, 11.425, 1.145], [-0.017, 6.55, 5.751], [-0.095, 8.246, 8.021], [2.308, 9.784, 8.021], [2.308, 11.425, 5.73], [4.636, -0.031, 1.129], [4.626, 1.608, 3.438], [6.923, 3.253, 3.438], [6.923, 4.898, 1.147], [4.636, -0.031, 5.747], [4.615, 1.636, 8.021], [6.923, 3.26, 8.021], [6.923, 4.898, 5.729], [4.632, 6.55, 1.125], [4.615, 8.162, 3.438], [6.923, 9.788, 3.438], [6.923, 11.342, 1.053], [4.632, 6.55, 5.751], [4.71, 8.246, 8.021], [6.923, 9.789, 8.021], [6.923, 11.342, 5.823]]}}, "second_layer": {"material": "Cd0.75Mg0.25Te", "cell": "one special quasirandom structure of 32 atoms", "unstrained_a_by_Vegards_law_A": 6.509, "mean_strain_in_plane_percent": 0.28, "strain_along_growth_axis_percent": -0.33, "mean_tensile_stress_in_plane_GPa": 0.2, "mean_bond_lengths_A": {"Cd–Te": 2.83, "Mg–Te": 2.793}, "band_gap_eV": {"HSE06": 1.888, "HSE06 with spin–orbit coupling": 1.637}, "HSE06_valleys_above_conduction_edge_eV": {"Γ": [0.0], "L": [0.94, 0.94, 0.99, 0.99], "X": [1.44, 1.44, 1.44], "Δ": [1.49, 1.49, 1.51]}, "splitting_of_top_two_valence_bands_from_its_parents_under_this_strain_eV": 0.018, "small_cells_own_highest_level_above_the_valence_edge_eV": 0.003, "structure_before_relaxing": {"cell_A": [[9.231, 0.0, 0.0], [0.0, 13.054, 0.0], [0.0, 0.0, 9.19]], "symbols": ["Cd", "Te", "Cd", "Te", "Cd", "Te", "Cd", "Te", "Cd", "Te", "Cd", "Te", "Mg", "Te", "Mg", "Te", "Cd", "Te", "Cd", "Te", "Mg", "Te", "Cd", "Te", "Cd", "Te", "Cd", "Te", "Mg", "Te", "Cd", "Te"], "positions_A": [[0.0, 0.0, 1.149], [0.0, 1.632, 3.446], [2.308, 3.264, 3.446], [2.308, 4.895, 1.149], [0.0, 0.0, 5.744], [0.0, 1.632, 8.041], [2.308, 3.264, 8.041], [2.308, 4.895, 5.744], [0.0, 6.527, 1.149], [0.0, 8.159, 3.446], [2.308, 9.79, 3.446], [2.308, 11.422, 1.149], [0.0, 6.527, 5.744], [0.0, 8.159, 8.041], [2.308, 9.79, 8.041], [2.308, 11.422, 5.744], [4.615, 0.0, 1.149], [4.615, 1.632, 3.446], [6.923, 3.264, 3.446], [6.923, 4.895, 1.149], [4.615, 0.0, 5.744], [4.615, 1.632, 8.041], [6.923, 3.264, 8.041], [6.923, 4.895, 5.744], [4.615, 6.527, 1.149], [4.615, 8.159, 3.446], [6.923, 9.79, 3.446], [6.923, 11.422, 1.149], [4.615, 6.527, 5.744], [4.615, 8.159, 8.041], [6.923, 9.79, 8.041], [6.923, 11.422, 5.744]]}, "structure_after_relaxing": {"cell_A": [[9.231, 0.0, 0.0], [0.0, 13.054, 0.0], [0.0, 0.0, 9.175]], "symbols": ["Cd", "Te", "Cd", "Te", "Cd", "Te", "Cd", "Te", "Cd", "Te", "Cd", "Te", "Mg", "Te", "Mg", "Te", "Cd", "Te", "Cd", "Te", "Mg", "Te", "Cd", "Te", "Cd", "Te", "Cd", "Te", "Mg", "Te", "Cd", "Te"], "positions_A": [[0.005, -0.011, 1.148], [0.001, 1.635, 3.445], [2.314, 3.265, 3.454], [2.308, 4.897, 1.146], [0.011, -0.019, 5.738], [-0.0, 1.64, 8.027], [2.314, 3.266, 8.013], [2.307, 4.945, 5.733], [0.0, 6.539, 1.14], [0.001, 8.146, 3.469], [2.308, 9.79, 3.453], [2.308, 11.397, 1.126], [-0.002, 6.52, 5.737], [0.026, 8.165, 7.995], [2.308, 9.781, 8.026], [2.339, 11.424, 5.768], [4.608, -0.002, 1.147], [4.615, 1.616, 3.469], [6.917, 3.265, 3.452], [6.921, 4.902, 1.144], [4.615, -0.009, 5.735], [4.615, 1.618, 8.0], [6.916, 3.267, 8.014], [6.921, 4.946, 5.733], [4.613, 6.538, 1.139], [4.613, 8.142, 3.466], [6.922, 9.78, 3.447], [6.921, 11.416, 1.145], [4.614, 6.52, 5.737], [4.587, 8.162, 7.996], [6.921, 9.77, 8.019], [6.901, 11.444, 5.735]]}}, "superlattice_before_relaxing": {"cell_A": [[9.231, 0.0, 0.0], [0.0, 13.054, 0.0], [0.0, 0.0, 36.684]], "symbols": ["In", "Sb", "In", "Sb", "In", "Sb", "In", "Sb", "In", "Sb", "In", "Sb", "In", "Sb", "In", "Sb", "In", "Sb", "In", "Sb", "In", "Sb", "In", "Sb", "In", "Sb", "In", "Sb", "In", "Sb", "Ga", "Sb", "In", "Sb", "In", "Sb", "In", "Sb", "In", "Sb", "In", "Sb", "In", "Sb", "In", "Sb", "In", "Sb", "In", "Sb", "In", "Sb", "In", "Sb", "In", "Sb", "In", "Sb", "In", "Sb", "In", "Sb", "Ga", "Sb", "Cd", "Te", "Cd", "Te", "Cd", "Te", "Cd", "Te", "Cd", "Te", "Cd", "Te", "Mg", "Te", "Mg", "Te", "Cd", "Te", "Cd", "Te", "Mg", "Te", "Cd", "Te", "Cd", "Te", "Cd", "Te", "Mg", "Te", "Cd", "Te", "Cd", "Te", "Cd", "Te", "Cd", "Te", "Cd", "Te", "Cd", "Te", "Cd", "Te", "Mg", "Te", "Mg", "Te", "Cd", "Te", "Cd", "Te", "Mg", "Te", "Cd", "Te", "Cd", "Te", "Cd", "Te", "Mg", "Te", "Cd", "Te"], "positions_A": [[9.21, 13.023, 1.129], [9.22, 1.608, 3.438], [2.308, 3.261, 3.438], [2.308, 4.927, 1.135], [9.21, 13.023, 5.747], [0.001, 1.636, 8.021], [2.308, 3.266, 8.021], [2.308, 4.927, 5.74], [9.213, 6.55, 1.125], [9.23, 8.162, 3.438], [2.308, 9.787, 3.438], [2.308, 11.425, 1.145], [9.213, 6.55, 5.751], [9.136, 8.246, 8.021], [2.308, 9.784, 8.021], [2.308, 11.425, 5.73], [4.636, 13.023, 1.129], [4.626, 1.608, 3.438], [6.923, 3.253, 3.438], [6.923, 4.898, 1.147], [4.636, 13.023, 5.747], [4.615, 1.636, 8.021], [6.923, 3.26, 8.021], [6.923, 4.898, 5.729], [4.632, 6.55, 1.125], [4.615, 8.162, 3.438], [6.923, 9.788, 3.438], [6.923, 11.342, 1.053], [4.632, 6.55, 5.751], [4.71, 8.246, 8.021], [6.923, 9.789, 8.021], [6.923, 11.342, 5.823], [9.21, 13.023, 10.296], [9.22, 1.608, 12.605], [2.308, 3.261, 12.605], [2.308, 4.927, 10.302], [9.21, 13.023, 14.914], [0.001, 1.636, 17.189], [2.308, 3.266, 17.189], [2.308, 4.927, 14.908], [9.213, 6.55, 10.292], [9.23, 8.162, 12.605], [2.308, 9.787, 12.605], [2.308, 11.425, 10.313], [9.213, 6.55, 14.918], [9.136, 8.246, 17.189], [2.308, 9.784, 17.189], [2.308, 11.425, 14.898], [4.636, 13.023, 10.296], [4.626, 1.608, 12.605], [6.923, 3.253, 12.605], [6.923, 4.898, 10.314], [4.636, 13.023, 14.914], [4.615, 1.636, 17.189], [6.923, 3.26, 17.189], [6.923, 4.898, 14.896], [4.632, 6.55, 10.292], [4.615, 8.162, 12.605], [6.923, 9.788, 12.605], [6.923, 11.342, 10.22], [4.632, 6.55, 14.918], [4.71, 8.246, 17.189], [6.923, 9.789, 17.189], [6.923, 11.342, 14.99], [0.005, 13.043, 19.483], [0.001, 1.635, 21.78], [2.314, 3.265, 21.788], [2.308, 4.897, 19.481], [0.011, 13.035, 24.072], [9.23, 1.64, 26.362], [2.314, 3.266, 26.348], [2.307, 4.945, 24.067], [0.0, 6.539, 19.474], [0.001, 8.146, 21.803], [2.308, 9.79, 21.788], [2.308, 11.397, 19.461], [9.229, 6.52, 24.072], [0.026, 8.165, 26.33], [2.308, 9.781, 26.36], [2.339, 11.424, 24.102], [4.608, 13.052, 19.482], [4.615, 1.616, 21.803], [6.917, 3.265, 21.786], [6.921, 4.902, 19.479], [4.615, 13.045, 24.07], [4.615, 1.618, 26.335], [6.916, 3.267, 26.348], [6.921, 4.946, 24.068], [4.613, 6.538, 19.473], [4.613, 8.142, 21.801], [6.922, 9.78, 21.782], [6.921, 11.416, 19.479], [4.614, 6.52, 24.071], [4.587, 8.162, 26.33], [6.921, 9.77, 26.353], [6.901, 11.444, 24.07], [0.005, 13.043, 28.658], [0.001, 1.635, 30.954], [2.314, 3.265, 30.963], [2.308, 4.897, 28.656], [0.011, 13.035, 33.247], [9.23, 1.64, 35.537], [2.314, 3.266, 35.523], [2.307, 4.945, 33.242], [0.0, 6.539, 28.649], [0.001, 8.146, 30.978], [2.308, 9.79, 30.963], [2.308, 11.397, 28.636], [9.229, 6.52, 33.247], [0.026, 8.165, 35.504], [2.308, 9.781, 35.535], [2.339, 11.424, 33.277], [4.608, 13.052, 28.657], [4.615, 1.616, 30.978], [6.917, 3.265, 30.961], [6.921, 4.902, 28.654], [4.615, 13.045, 33.244], [4.615, 1.618, 35.51], [6.916, 3.267, 35.523], [6.921, 4.946, 33.242], [4.613, 6.538, 28.648], [4.613, 8.142, 30.976], [6.922, 9.78, 30.957], [6.921, 11.416, 28.654], [4.614, 6.52, 33.246], [4.587, 8.162, 35.505], [6.921, 9.77, 35.528], [6.901, 11.444, 33.244]]}, "superlattice_after_relaxing": {"cell_A": [[9.231, 0.0, 0.0], [0.0, 13.054, 0.0], [0.0, 0.0, 36.684]], "symbols": ["In", "Sb", "In", "Sb", "In", "Sb", "In", "Sb", "In", "Sb", "In", "Sb", "In", "Sb", "In", "Sb", "In", "Sb", "In", "Sb", "In", "Sb", "In", "Sb", "In", "Sb", "In", "Sb", "In", "Sb", "Ga", "Sb", "In", "Sb", "In", "Sb", "In", "Sb", "In", "Sb", "In", "Sb", "In", "Sb", "In", "Sb", "In", "Sb", "In", "Sb", "In", "Sb", "In", "Sb", "In", "Sb", "In", "Sb", "In", "Sb", "In", "Sb", "Ga", "Sb", "Cd", "Te", "Cd", "Te", "Cd", "Te", "Cd", "Te", "Cd", "Te", "Cd", "Te", "Mg", "Te", "Mg", "Te", "Cd", "Te", "Cd", "Te", "Mg", "Te", "Cd", "Te", "Cd", "Te", "Cd", "Te", "Mg", "Te", "Cd", "Te", "Cd", "Te", "Cd", "Te", "Cd", "Te", "Cd", "Te", "Cd", "Te", "Cd", "Te", "Mg", "Te", "Mg", "Te", "Cd", "Te", "Cd", "Te", "Mg", "Te", "Cd", "Te", "Cd", "Te", "Cd", "Te", "Mg", "Te", "Cd", "Te"], "positions_A": [[9.255, 13.042, 1.235], [9.228, 1.717, 3.461], [2.307, 3.364, 3.488], [2.309, 4.908, 1.132], [9.21, 13.107, 5.752], [0.001, 1.725, 8.023], [2.308, 3.356, 8.04], [2.307, 5.033, 5.774], [9.235, 6.517, 1.226], [9.236, 8.266, 3.43], [2.306, 9.912, 3.4], [2.306, 11.417, 1.03], [9.209, 6.648, 5.743], [9.134, 8.335, 8.022], [2.308, 9.872, 8.025], [2.307, 11.507, 5.726], [4.589, 13.04, 1.226], [4.617, 1.716, 3.453], [6.922, 3.356, 3.429], [6.921, 4.929, 1.101], [4.635, 13.107, 5.746], [4.614, 1.724, 8.02], [6.922, 3.349, 8.028], [6.922, 4.987, 5.732], [4.609, 6.519, 1.233], [4.609, 8.27, 3.434], [6.923, 9.889, 3.481], [6.923, 11.468, 1.151], [4.636, 6.648, 5.745], [4.711, 8.335, 8.023], [6.923, 9.876, 8.05], [6.923, 11.428, 5.863], [9.211, 13.112, 10.297], [9.221, 1.698, 12.604], [2.308, 3.348, 12.619], [2.308, 5.015, 10.319], [9.21, 13.134, 14.924], [0.002, 1.674, 17.234], [2.308, 3.274, 17.111], [2.308, 5.026, 14.912], [9.214, 6.637, 10.291], [9.232, 8.249, 12.604], [2.308, 9.878, 12.62], [2.308, 11.513, 10.32], [9.214, 6.651, 14.925], [9.131, 8.288, 17.218], [2.307, 9.789, 17.116], [2.307, 11.532, 14.908], [4.634, 13.113, 10.297], [4.625, 1.696, 12.606], [6.923, 3.341, 12.617], [6.923, 4.986, 10.323], [4.635, 13.133, 14.929], [4.614, 1.673, 17.24], [6.923, 3.265, 17.119], [6.923, 4.997, 14.904], [4.632, 6.637, 10.291], [4.614, 8.249, 12.603], [6.923, 9.872, 12.613], [6.923, 11.434, 10.238], [4.632, 6.651, 14.923], [4.715, 8.289, 17.214], [6.923, 9.799, 17.082], [6.923, 11.45, 14.977], [-0.021, 13.001, 19.409], [0.002, 1.538, 21.766], [2.315, 3.177, 21.744], [2.309, 4.902, 19.469], [0.009, 12.957, 24.07], [9.231, 1.559, 26.361], [2.315, 3.187, 26.328], [2.308, 4.856, 24.037], [-0.025, 6.568, 19.409], [-0.0, 8.052, 21.832], [2.311, 9.678, 21.81], [2.309, 11.357, 19.519], [9.232, 6.427, 24.088], [0.027, 8.087, 26.328], [2.306, 9.699, 26.35], [2.34, 11.346, 24.103], [4.635, 13.011, 19.423], [4.616, 1.518, 21.805], [6.918, 3.163, 21.79], [6.923, 4.851, 19.503], [4.61, 12.963, 24.072], [4.617, 1.535, 26.331], [6.917, 3.186, 26.338], [6.923, 4.866, 24.059], [4.641, 6.566, 19.402], [4.618, 8.045, 21.826], [6.923, 9.681, 21.725], [6.921, 11.277, 19.357], [4.614, 6.427, 24.087], [4.584, 8.084, 26.328], [6.92, 9.698, 26.309], [6.896, 11.366, 24.01], [0.005, 12.963, 28.66], [0.003, 1.548, 30.964], [2.315, 3.184, 30.95], [2.309, 4.817, 28.641], [-0.0, 12.934, 33.253], [9.23, 1.582, 35.529], [2.317, 3.248, 35.585], [2.308, 4.857, 33.235], [0.002, 6.464, 28.652], [0.002, 8.06, 30.991], [2.31, 9.702, 30.938], [2.309, 11.313, 28.618], [9.227, 6.414, 33.243], [0.01, 8.092, 35.495], [2.306, 9.703, 35.503], [2.34, 11.336, 33.249], [4.611, 12.971, 28.657], [4.615, 1.528, 30.986], [6.918, 3.179, 30.944], [6.922, 4.824, 28.643], [4.615, 12.947, 33.241], [4.616, 1.554, 35.495], [6.913, 3.247, 35.574], [6.922, 4.854, 33.225], [4.615, 6.464, 28.651], [4.615, 8.054, 30.99], [6.922, 9.698, 30.943], [6.922, 11.328, 28.631], [4.619, 6.415, 33.245], [4.601, 8.088, 35.501], [6.92, 9.776, 35.622], [6.892, 11.345, 33.244]]}, "run_times": ["r²SCAN+rVV10 relaxation of a strained layer in VASP, 2 runs (32 atoms): 2,251 to 2,306 s each on 16 vCPUs (AMD EPYC).", "r²SCAN and HSE06 levels of a strained layer in VASP, 2 runs (32 atoms): 2,519 to 3,280 s each on 16 vCPUs (AMD EPYC, Intel Xeon).", "r²SCAN levels of a strained layer, without and with spin–orbit coupling, in VASP, 2 runs (32 atoms): 955 to 1,069 s each on 16 vCPUs (Intel Xeon).", "r²SCAN relaxation of the superlattice in VASP (128 atoms): 4,199 s on 60 vCPUs (Intel Xeon)."]}